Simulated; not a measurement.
{"formula": "Ti4NbRh5", "space_group": "P4/mmm", "property": "orbital make-up of the electronic states", "method": {"name": "r²SCAN, with Löwdin's projections of the states", "program": "our DFT code", "known_error": "In our tests on 61 crystals, our DFT code and VASP agreed within 0.05 eV on a centre and 1 point on a share nine times in ten, but another choice of orbitals often changes a share by 10 to 60% of itself, and typically moves a centre by 0.1 eV, or by 0.3 for an early metal's d and 0.7 for a metal's p."}, "notes": ["Our DFT code projects the states on free atoms' orbitals, made orthogonal by Löwdin's method, and our own script averages over energy, so counts and shares are approximate.", "A shell's centre is the mean energy of the middle 80% of its filled states, over all its element's atoms, and its marks are the means around their 10% and 90% points. Its count includes its share of the bonds, so a formally empty shell has one too.", "Energies are from the Fermi level, and states are counted down to −12 eV, or −17 for Ti 3d and Nb 4d. A shell may have gaps between its marks, so its centre is a mean and needn't be a level. Weight in a distant band can pull a mark far out, and the centre too.", "Densities of states are of both spins, and are converged to about 5%, except beside narrow peaks and in dips. Those at the Fermi level are averaged over about 0.1 eV, so beside a steep edge they take in its tail.", "The rest of the states lies in shells that aren't named, such as most elements' outer s, or in no orbital, as between the atoms. Most metals' empty p shells aren't projected on, so their neighbours' counts and shares take in part of that weight."], "caution": "The crystal's structure or ground state is in some doubt; see the notes after the results.", "values": {"filled_shells": {"Ti 3d": {"electrons_per_atom": 2.8, "centre_eV": -2.71, "lower_mark_eV": -4.9, "upper_mark_eV": -0.3}, "Nb 4d": {"electrons_per_atom": 4.1, "centre_eV": -2.31, "lower_mark_eV": -4.8, "upper_mark_eV": -0.4}, "Rh 4d": {"electrons_per_atom": 8.3, "centre_eV": -3.44, "lower_mark_eV": -4.9, "upper_mark_eV": -1.7}}, "states_at_the_fermi_level_per_eV_per_atom": 0.66, "mean_states_per_eV_per_atom_in_ranges_from_the_fermi_level": {"−1.5 to 0 eV": 0.61, "−0.3 to 0 eV": 0.66, "0 to 0.3 eV": 0.89, "0 to 1.5 eV": 1.35}, "shares_at_the_fermi_level_percent": {"Ti 3d": 54, "Rh 4d": 25, "Nb 4d": 10, "the rest": 10}, "states_at_the_fermi_level_per_eV_per_atom_of_its_element": {"Ti 3d": 0.89, "Nb 4d": 0.68, "Rh 4d": 0.33}}, "structure": {"cell": {"a": 2.936, "c": 17.322}, "sites": [["Ti", "2g", 0, 0, 0.2045], ["Ti", "2g", 0, 0, 0.4009], ["Nb", "1a", 0, 0, 0], ["Rh", "1d", 0.5, 0.5, 0.5], ["Rh", "2h", 0.5, 0.5, 0.1145], ["Rh", "2h", 0.5, 0.5, 0.2981]], "relaxed_in": "r²SCAN", "starting_structure": "a calculated one from the Alexandria database"}, "ground_state": {"method": "r²SCAN", "program": "our DFT code", "energy_above_hull_meV_per_atom": 37, "magnetic_order": "antiferromagnetic"}, "notes_on_the_results": {"notes": ["Within 1.5 eV of the Fermi level the density of states, per eV and atom and averaged over about 0.1 eV, is highest (1.63) at +0.85 eV. Within 1.5 eV of the Fermi level it is lowest (0.51) at −1.40 eV.", "The remaining notes are on the crystal's structure and ground state.", "Only some starts reach its moments, and DFT often gives such a metal moments that the real one lacks, so this one's may not be real."]}, "run_times": {"this_property": ["Our DFT code, r²SCAN single point with density of states (20 atoms, 432 k-points, 1,452-point k-mesh for the density of states, spin-polarised): 2.8 min on 16 vCPUs (AMD EPYC)."]}}